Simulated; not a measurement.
{"formula": "BaFe3(CO3)4", "space_group": "R3", "property": "refractive index and optical absorption", "method": {"name": "r²SCAN+U by independent particles, moved to HSE06's gap, without excitons, local fields, phonons or spin–orbit coupling", "program": "dft", "known_error": "We have no test on magnets, and in our tests on 54 other crystals with direct gaps over 1.2 eV, it missed the refractive index measured below the gap by 3% on average."}, "notes": ["In a magnet one shift for all transitions is crude, and those within an ion's own shell, which colour many such crystals, are missing.", "The onsets share the error of HSE06's gap. In our tests on 44 magnetic insulators of 3d metals, HSE06 missed the measured gap, mostly an edge of absorption, by 0.7 eV on average, and was usually too wide.", "The remaining notes are on the crystal's structure and ground state.", "In our tests on oxides, the gap in r²SCAN with a U missed measured ones by 0.5 eV on average, and was about as often too wide as too narrow.", "r²SCAN+U can choose the wrong magnetic order, or give one to a crystal that really has none.", "With a U, an order of the d orbitals can distort a crystal far more than it really does."], "caution": "Some of these results are doubtful; see the notes after them.", "values": {"refractive_index_at_long_wavelengths": 1.76, "electronic_permittivity": 3.1, "refractive_index_at_589_nm": 1.79, "refractive_index_at_589_nm_by_polarisation": {"across c": 1.85, "along c": 1.65}, "birefringence_at_long_wavelengths": 0.188, "birefringence_at_589_nm": 0.201, "abbe_number": 42, "onset_of_direct_absorption_at_1_per_μm_eV": 3.91, "onset_above_band_gap_eV": 0.12, "onset_of_direct_absorption_at_10_per_μm_eV": 6.18, "direct_absorption_at_589_nm_per_μm": 0, "efficiency_of_an_ideal_solar_cell_0.5_μm_thick_by_direct_absorption_percent": 0.1}, "structure": {"cell": {"a": 9.743, "c": 8.266}, "sites": [["Ba", "3a", 0, 0, 0], ["Fe", "9b", 0.0087, 0.55, 0.0281], ["C", "3a", 0, 0, 0.5325], ["C", "9b", 0.1227, 0.3401, 0.8643], ["O", "9b", 0.0033, 0.1936, 0.2234], ["O", "9b", 0.0121, 0.5918, 0.5425], ["O", "9b", 0.1135, 0.4362, 0.4961], ["O", "9b", 0.1335, 0.1318, 0.5331]], "relaxed_in": "r²SCAN+U (U = 2.5 eV on Fe)", "starting_structure": "a calculated one from the Alexandria database"}, "ground_state": {"method": "r²SCAN+U", "program": "dft", "energy_above_hull_meV_per_atom": 46, "magnetic_order": "antiferromagnetic"}, "notes_on_the_results": {"notes": ["Every transition is moved up by 0.64 eV, which makes the least direct gap 3.81 eV, as in HSE06. The band gap in HSE06 is 3.79 eV, and without phonons nothing is absorbed between the two.", "The transition across r²SCAN+U's least direct gap is forbidden or nearly so: its Kane energy 2|p|²/m is under 0.01 eV. No transition at that point up to 3.0 eV higher has a mean Kane energy of 1 eV.", "Some polarisation reaches 1 per μm at 3.86 eV, and each has done so by 4.71 eV. But they don't all reach it at once until 5.09 eV. By axis, it is first reached at 3.90 eV across c and 4.06 eV along c.", "Up to 11 eV, the mean ε₂, smoothed, has a peak of 3.1 at 8.5 eV.", "The order of its spins splits polarisations that the given structure makes alike, so the spread of the onsets is unsure, and the birefringence may owe something to that order.", "The remaining notes are on the crystal's structure and ground state.", "The crystal's relaxation began in space group R32 with 20 atoms in the primitive cell, and didn't keep that symmetry."]}, "run_times": {"this_property": ["HSE06 single point with band energies (40 atoms, 12 k-points, bands at 8 k-points, spin-polarised): 5.2 min on 16 vCPUs (AMD EPYC).", "r²SCAN+U single point with independent-particle optics, 2 runs (40 atoms, 88 k-points, spin-polarised): 4.8 min (1 k-point for the optics, 99 empty bands) and 51 min (145 empty bands) on 16 vCPUs (AMD EPYC).", "Together these used 16 vCPU-hours."]}}